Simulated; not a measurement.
{"formula": "Cu3FeO6", "space_group": "Cmmm", "property": "electric field gradients and quadrupole couplings", "method": {"name": "r²SCAN+U (U = 3 eV on Cu and 2.5 eV on Fe)", "program": "dft", "known_error": "In our tests on 74 crystals, none a known magnet or with a U, 83 quadrupole couplings lay typically 10% from the measured ones, but small ones can be far off, and in four salts with nearly degenerate d orbitals Fe's Mössbauer splittings were mostly 1.6 to 3 times too large."}, "notes": ["The gradients are for atoms at rest. Vzz is the tensor's principal value of largest size. A coupling is the size of eQVzz/h, for the isotope's tabulated quadrupole moment Q (Stone, IAEA, INDC(NDS)-0833, 2021). A site's number counts its element's sites in the structure's order.", "The gradients are those of the magnetic state, whose order, uneven filling of the orbitals or slight distortion can give a site a gradient or an asymmetry that the structure's symmetry forbids. Where it makes a site's atoms differ, the largest is given. An NQR line leaves out the hyperfine field of that order, which would split it.", "The remaining notes are on the crystal's structure and ground state.", "In our tests on ten oxides and oxychlorides of divalent Cu, the gap in r²SCAN with a U missed measured ones by 0.4 eV on average, and was from 1.0 too narrow to 0.4 too wide.", "r²SCAN+U can choose the wrong magnetic order, or give one to a crystal that really has none.", "Where Cu is beyond divalent, the gap and the moments can be false: r²SCAN with a U gave both to LaCuO₃, whose films are paramagnetic metals (Wang et al., arXiv:2504.07369, 2025)."], "caution": "The crystal's structure or ground state is in some doubt; see the notes after the results.", "structure": {"cell": {"a": 6.778, "b": 9.543, "c": 3.054}, "sites": [["Cu", "2a", 0, 0, 0], ["Cu", "4f", 0.25, 0.25, 0.5], ["Fe", "2b", 0.5, 0, 0], ["O", "4j", 0, 0.3604, 0.5], ["O", "8p", 0.1976, 0.1261, 0]], "relaxed_in": "r²SCAN+U (U = 3 eV on Cu and 2.5 eV on Fe)", "starting_structure": "a calculated one from the Alexandria database"}, "values": {"sites": {"Cu1": {"Vzz_1e21_V_per_m2": -4.37, "asymmetry": 0.5, "Vzz_axis": "along c", "isotope": "63Cu", "quadrupole_coupling_size_MHz": 23.3, "highest_NQR_line_MHz": 12.1}, "Cu2": {"Vzz_1e21_V_per_m2": 1.42, "asymmetry": 0.52, "Vzz_axis": "at 48° to its shortest bond (to O)", "isotope": "63Cu", "quadrupole_coupling_size_MHz": 7.56, "highest_NQR_line_MHz": 3.95}, "Fe": {"Vzz_1e21_V_per_m2": 9.68, "asymmetry": 0.43}, "O1": {"Vzz_1e21_V_per_m2": -4.75, "asymmetry": 0.11, "isotope": "17O", "quadrupole_coupling_size_MHz": 2.94, "highest_NQR_line_MHz": 0.88}, "O2": {"Vzz_1e21_V_per_m2": -9.14, "asymmetry": 0.5, "isotope": "17O", "quadrupole_coupling_size_MHz": 5.66, "highest_NQR_line_MHz": 1.62}}}, "ground_state": {"method": "r²SCAN+U", "program": "dft", "energy_above_hull_meV_per_atom": 154, "magnetic_order": "antiferromagnetic"}, "notes_on_the_results": {"notes": ["By Löwdin's projections, Cu1's d orbitals hold 9.19 electrons, and dxy + dx²−y² − (dxz + dyz)/2 − dz² is −0.62, with z along the axis of Vzz; Cu2's d orbitals hold 9.05 electrons, and dxy + dx²−y² − (dxz + dyz)/2 − dz² is −0.07, with z along the axis of Vzz. These counts move charge from anions to cations, so they compare only between sites with like neighbours, and to about 0.03 electron. A positive imbalance makes Vzz more positive, but uneven p orbitals, which aren't counted, often outweigh it.", "The remaining notes are on the crystal's structure and ground state.", "In its magnetic order, a distortion strains the crystal by up to 0.5% and shifts atoms by up to 0.03 Å, which is averaged out in the structure that is given.", "The electrons with a U may settle in several states, and this is the lowest that a search found in this cell."]}, "run_times": {"this_property": ["r²SCAN+U single point with electric field gradients (20 atoms, 8×8×8 k-mesh, spin-polarised): 76 s on 16 vCPUs (AMD EPYC).", "r²SCAN+U single point (20 atoms, 8×8×8 k-mesh, spin-polarised): 63 s on 16 vCPUs (AMD EPYC).", "Together these used 37 vCPU-minutes."]}}